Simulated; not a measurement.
{"formula": "Sr3Pd3Sb", "space_group": "Cmcm", "property": "plasma frequency and Fermi velocity", "method": {"name": "r²SCAN", "program": "The DFT code and BoltzTraP2 26.3.1", "known_error": "In our tests on 28 metals, its plasma frequencies missed the measured ones by 13% in the median and were mostly too high, most of all in the magnets Fe and FeSn, at 1.7 and 2.6 times the measured."}, "notes": ["BoltzTraP2 interpolated the bands from 303 irreducible k-points. The sums over the Fermi surface are at 300 K, without spin–orbit coupling. The plasma frequency is Drude's, unscreened. All electrons are taken to have one mean free path λ, which isn't calculated. Correlations that make electrons heavier are left out."], "values": {"plasma_frequency_eV": 2.45, "rms_fermi_velocity_1e5_m_per_s": 3.11, "resistivity_times_mean_free_path_1e-16_ohm_m2": 28.3, "lowest_plasma_frequency_eV": 1.73, "highest_plasma_frequency_eV": 2.96, "resistivity_times_mean_free_path_along_best_axis_1e-16_ohm_m2": 20.8, "resistivity_times_mean_free_path_along_worst_axis_1e-16_ohm_m2": 45.2}, "structure": {"cell": {"a": 4.545, "b": 10.998, "c": 14.627}, "sites": [["Sr", "4c", 0, 0.0063, 0.25], ["Sr", "8f", 0, 0.2883, 0.102], ["Pd", "4c", 0, 0.706, 0.25], ["Pd", "8f", 0, 0.4239, 0.5904], ["Sb", "4a", 0, 0, 0]], "relaxed_in": "r²SCAN", "starting_structure": "a calculated one from the Alexandria database"}, "ground_state": {"method": "r²SCAN", "program": "dft", "energy_above_hull_meV_per_atom": 121, "magnetic_order": "none"}, "notes_on_the_results": {"notes": ["The plasma frequency is 2.96 eV along a, 2.50 along c and 1.73 along b, with a root mean square of 2.45. On their own k-mesh, these sums have 0.62 states per eV and atom at the Fermi level.", "The resistivity times λ is 20.8 × 10⁻¹⁶ Ω m² along a, 27.7 along c and 45.2 along b, with a harmonic mean of 28.3."]}, "run_times": {"this_property": ["r²SCAN single point with band energies, 5 runs (14 atoms, 180 k-points): from 18 s (bands at 50 k-points) to 59 s (bands at 320 k-points) on 16 vCPUs, summing to 2.8 min.", "BoltzTraP2, band interpolation and Boltzmann transport, 3 runs (14 atoms, 7 bands): from 2 s (50 irreducible k-points) to 3 s (303 irreducible k-points) on 4 vCPUs (AMD EPYC), summing to 7 s.", "Together these used 45 vCPU-minutes."]}}